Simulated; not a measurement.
{"property": "binding of a point defect to a dislocation", "host": "InP", "host_structure": "zinc-blende", "dislocation": "perfect screw dislocation", "burgers_vector": "1/2⟨110⟩, 4.18 Å long", "line": "⟨110⟩", "form": "glide set, reconstructed with a double period, which in r²SCAN lies 0.01 eV/Å above the lowest form found", "defect": "Se in place of P", "series": ["Substitutes for P, and its vacancy, at the perfect screw dislocation (glide set) in InP, by defect", "Se in place of P at the dislocations of InP, by dislocation"], "definition": "The defect's energy in the perfect crystal less that at its best place found at the core, each over the same cell without it, so that a positive value means attraction. The defect is defined by the atoms added and removed, and may take any shape. The main value has the Fermi level at the middle of each method's own gap, and on each side the charge that HSE06 makes stable there, among those found. The cores' own bands keep their filling.", "cell": "A periodic cell of 576 atoms, 16.7 Å long along the line, has two straight dislocations of opposite sign. Each lies 20 Å from the nearest other, and the cell was strained to cancel its mean stress, except along the line. They were begun undissociated, and the cell is too small for widely split partials. One dislocation takes the defect.", "method": "Plane-wave PAW DFT in our DFT code, at 0 K, with no vibrations or spin–orbit coupling. Every run has a cutoff of 330 eV (the middle of its fade, and below the program's default for many elements) and Gaussian smearing of 0.01 eV. r²SCAN relaxed the structures, at its own lattice. The values in HSE06 and a dielectric-dependent r²SCAN hybrid (10.3% exact exchange, which is 1/ε∞ in r²SCAN) are single points on those. Each supercell's energy follows our DFT code's search for lower electronic states, magnetic ones included. The reference is a perfect supercell of 576 atoms with the same length along the line. Forces are under 0.02 eV/Å, at the k-point (¼, ¼, ¼). Charged cells have Kumagai and Oba's correction, with r²SCAN's static permittivity (a mean of 12.7), and the two cells are aligned by the potential at the atoms farthest from the cores. A charge counts only where our own test finds its carriers bound to the defect, and not spread through the cell or along a core. A carrier that only a hybrid's own relaxation would trap is missed.", "search": "At the core the learned potential PET-MAD made 62 relaxations, from unlike sites and from random leaps. At each charge of the main search another learned potential relaxed 41 starts. DFT relaxed 25 structures: the lowest of those and some sites picked for their strain or bonding, and at other charges its own lowest and some with a bond opened. The perfect crystal was searched likewise, with 4 in DFT.", "known_errors": "This kind of calculation missed its small check against measurements. In Si, r²SCAN binds neutral O 44% and neutral B 90% more strongly than measured, and neutral Au 53% more weakly, though measurements average over sites. A weaker check of sites, mostly against images of nitride alloys, passed with 9 of 10: in eight cases in GaN, AlN and diamond (four from one experiment) r²SCAN puts the solute on the observed side of the core, as its size alone would, and in GaN it picks the dislocation that gathers more Al, but not the one that gathers more Mg. Binding energies in other hosts, and the charge levels, are unchecked. In 15 repeats, a cell with 1.8 times the atoms changed r²SCAN's binding by 0.025 eV (3%) on average, and by up to 0.08 eV (20%) for a charged dopant in GaAs. In 5, a longer line changed it by 0.016 eV (1%) on average. In 29 random cases, two searches from different seeds, one twice as wide and neither with exchanges of atoms, gave main values within 0.05 eV in 25. For a vacancy and an interstitial in SiC they differed by 0.6 and 0.7 eV (19 and 66%). In 6 cases the energy at some charge differed by over 0.1 eV, so the other charges and the levels are less sure. On 67 bindings in 14 semiconductors, r²SCAN in VASP differed by 0.024 eV (2%) on average, and at most by 0.18 eV (43%), for Cu in InP. That leaves out five in which VASP ended in another spin state, and those in which it gave no value. In 58 tests of r²SCAN, PBEsol and RPBE on small cells, these settings gave forces within 0.5% of those at 600 eV with the default cores.", "charge": {"at_the_core": 1, "in_the_perfect_crystal": 1}, "binding_energy_eV": {"r²SCAN": 0.3, "HSE06": 0.29, "dielectric-dependent r²SCAN hybrid": 0.31}, "agreement": "All find attraction. They span 0.02 eV, or 7% of their mean size.", "by_charge": {"+1": {"r²SCAN at the core": "3 In at 2.61–2.71 Å, 0.0 μB", "r²SCAN in the perfect crystal": "4 In at 2.73 Å, 0.0 μB", "binding_eV": {"r²SCAN": 0.3, "HSE06": 0.29}}, "0": {"r²SCAN at the core": "3 In + 1 P at 2.61–3.15 Å, 1.0 μB", "r²SCAN in the perfect crystal": "leaves electrons in a band"}, "−1": {"r²SCAN at the core": "3 In + 1 P at 2.57–3.19 Å, 0.0 μB", "r²SCAN in the perfect crystal": "leaves electrons in a band"}, "−3": {"r²SCAN at the core": "changes the other dislocation's bonds, probably by passing carriers to it", "r²SCAN in the perfect crystal": "not calculated"}}, "charge_levels": {"about": "Transitions between the charges that count, in eV above the perfect crystal's valence edge, so with no shallow, hydrogen-like ones. HSE06 has only the charges that r²SCAN makes stable, or nearly so, in or near its gap, at the core or in the crystal. The core's are given only within the window in which the clean core stays neutral, as judged by the clean array's bands and by opening a bond to trap two carriers.", "r²SCAN": {"crystal's_gap": 1.03, "in_the_perfect_crystal": "none found", "window": [0.25, 0.93], "at_the_core": {"+1/−1": 0.88}, "binding_eV_with_the_Fermi_level_at_the_window's_ends": [0.3, 0.39]}, "HSE06": {"crystal's_gap": 1.36, "in_the_perfect_crystal": "none found", "window": [0.55, 1.25], "at_the_core": {"+1/−1": 1.13}, "binding_eV_with_the_Fermi_level_at_the_window's_ends": [0.29, 0.54]}}, "by_place": {"about": "r²SCAN's binding at each unlike place that it relaxed, with the charge +1 there and in the perfect crystal.", "columns": ["x from the core's middle (Å)", "y", "the clean site's volume (% over the crystal's)", "nearest atoms", "binding (eV)"], "rows": [[0.3, -0.4, -3.9, "3 In at 2.61–2.71 Å", 0.3], [-3.6, 0.0, 3.7, "4 In at 2.70–2.81 Å", 0.26], [-1.2, 3.3, 3.9, "4 In at 2.70–2.82 Å", 0.25], [-1.2, 3.5, -0.2, "4 In at 2.69–2.78 Å", 0.2], [2.4, 3.2, 2.4, "4 In at 2.65–2.97 Å", 0.13], [4.0, -0.2, -4.2, "4 In at 2.67–2.78 Å", 0.05], [-10.6, -10.3, 0.0, "4 In at 2.73–2.74 Å", 0.01, "between the dislocations"], [0.3, -0.2, -3.9, "1 P + 3 In at 2.43–2.94 Å", -0.4]]}, "structures_in_r²SCAN": {"about": "Of the main states. Atoms are given in Å from the guest, with z along the line, and at the core y normal to {111}. The crystal's nearest neighbours are 2.56 Å apart. A Löwdin charge depends on its basis, and suits only a comparison of the two places.", "clean_core": {"period_ang": 8.35, "in_8.35_ang_of_line": {"rings_of_3_4_5_or_7_atoms": {"5": 4, "7": 8}, "atoms_without_their_four_usual_neighbours": {"In bonded to 1 In and 3 P": 2, "P bonded to 3 In and 1 P": 2}}, "shortest_and_longest_bonds_ang": {"In–P": [2.52, 2.69], "P–P": [2.26, 2.26], "In–In": [2.95, 2.95]}, "least_and_greatest_bond_angle_deg": [90, 128]}, "at_the_core": {"ang_from_the_core's_middle": 0.4, "clean_site's_Voronoi_volume_percent_over_the_crystal's": -3.9, "clean_site's_neighbours": {"In": 3, "P": 1}, "electron's_potential_energy_at_the_clean_site_over_the_far_atoms'_eV": -0.5, "nearest_atoms": "3 In at 2.61–2.71 Å", "ang_off_its_site": 1.88, "host_atoms_that_moved_over_0.3_bonds": 2, "Lowdin_charge_e": -0.26, "moment_added_to_the_cell_muB": 0.0, "charge_correction_eV": 0.06, "atoms": ["Se 0.00 0.00 0.00", "In -1.49 1.07 -1.86", "In 2.40 1.08 -0.33", "In -0.01 -2.45 -1.16", "P 1.22 -3.24 0.97", "P -3.77 0.31 -0.80", "In -0.02 -2.40 3.07", "P 3.56 0.18 1.71", "In -1.71 1.41 3.47", "P -0.24 0.17 -4.13", "P -1.45 3.62 -1.53", "P 2.17 3.60 0.13", "In -3.69 -2.20 -0.05", "P 3.51 0.20 -2.49", "P 0.18 0.02 4.34", "P -2.39 -3.07 -2.01", "P -2.39 -3.05 2.20", "In 3.62 -2.37 1.24"]}, "in_the_perfect_crystal": {"nearest_atoms": "4 In at 2.73 Å", "ang_off_its_site": 0.0, "host_atoms_that_moved_over_0.3_bonds": 0, "Lowdin_charge_e": -0.18, "moment_added_to_the_cell_muB": 0.0, "charge_correction_eV": 0.06, "atoms": ["Se 0.00 0.00 0.00", "In -1.29 0.91 2.23", "In -1.29 0.91 -2.23", "In 2.58 0.91 0.00", "In 0.00 -2.73 0.00", "P 0.01 -0.01 -4.19", "P 0.01 -0.01 4.20", "P 1.22 -3.42 -2.11", "P -1.21 3.44 -2.09", "P 3.63 -0.01 -2.11", "P 3.63 -0.01 2.11", "P -3.64 -0.01 2.09", "P -2.44 -3.42 0.00", "P -3.64 -0.01 -2.09", "P 2.41 3.44 0.00", "P 1.22 -3.42 2.11", "P -1.21 3.44 2.09"]}}, "run_times": ["r²SCAN relaxation of the host alone in the dipole's cell, with a search for lower electronic states, in our DFT code (576 atoms): 54 s on one H200.", "a search of a defect's sites and shapes, with the learned potential PET-MAD, 2 runs (576 atoms): 279 to 360 s each on 16 vCPUs (AMD EPYC).", "r²SCAN relaxation of the defect in the dipole's cell, with a search for lower electronic states, in our DFT code, 25 runs (576 atoms): 55 to 176 s each on one H100.", "relaxations with a learned potential, and not DFT, 7 runs (576 atoms): 3 to 10 s each on one shared H100.", "r²SCAN relaxation of the host after the guest has left, in the dipole's cell, with a search for lower electronic states, in our DFT code, 2 runs (576 atoms): 61 to 72 s each on one H100.", "HSE06 single point of the defect in the dipole's cell, with a search for lower electronic states, in our DFT code, 2 runs (576 atoms): 139 to 145 s each on one H100.", "HSE06 single point of the host alone in the dipole's cell, with a search for lower electronic states, in our DFT code (576 atoms): 109 s on one H200.", "r²SCAN relaxation of carriers that the clean core traps, in the dipole's cell, with a search for lower electronic states, in our DFT code, 3 runs (576 atoms): 59 to 450 s each on one H200.", "r²SCAN relaxation of carriers that the clean core traps, in the dipole's cell, with a search for lower electronic states, in our DFT code (576 atoms): 65 s on one H100.", "HSE06 single point of carriers that the clean core traps, in the dipole's cell, with a search for lower electronic states, in our DFT code, 2 runs (576 atoms): 107 to 114 s each on one H200.", "dielectric-dependent r²SCAN hybrid single point of the defect in the dipole's cell, with a search for lower electronic states, in our DFT code (576 atoms): 179 s on one H100.", "dielectric-dependent r²SCAN hybrid single point of the host alone in the dipole's cell, with a search for lower electronic states, in our DFT code (576 atoms): 151 s on one H100.", "r²SCAN relaxation of the host alone in the perfect supercell, with a search for lower electronic states, in our DFT code (576 atoms): 46 s on one H100.", "r²SCAN relaxation of the defect in the perfect supercell, with a search for lower electronic states, in our DFT code, 4 runs (576 atoms): 55 to 66 s each on one H100.", "HSE06 single point of the defect in the perfect supercell, with a search for lower electronic states, in our DFT code (576 atoms): 143 s on one H100.", "HSE06 single point of the host alone in the perfect supercell, with a search for lower electronic states, in our DFT code (576 atoms): 111 s on one H200.", "dielectric-dependent r²SCAN hybrid single point of the defect in the perfect supercell, with a search for lower electronic states, in our DFT code (576 atoms): 184 s on one H100.", "dielectric-dependent r²SCAN hybrid single point of the host alone in the perfect supercell, with a search for lower electronic states, in our DFT code (576 atoms): 148 s on one H200."]}